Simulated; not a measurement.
{"formula": "Sc6MgSn", "space_group": "P4/mmm", "property": "magnetic ground state among collinear orders", "method": {"name": "r²SCAN", "program": "dft", "known_error": "On metals with no moment on V to Ni or in an f shell in our tests, it told rightly whether a magnet has a net moment or is an antiferromagnet in 4 of 7, gave moments to 7 of 18 that have no magnetic order, and made weak magnets' moments several times too large. Its competing phases and elements may have used any of our builds. Put on one zero, their energies agreed within 0.13 meV per atom in nine of ten, but about one magnetic run in fifty ended in another state."}, "notes": ["The moments are spins alone, and a site's is that within a sphere whose radius is about 0.4 of its atom's shortest bond.", "A label such as Sc1 counts that element's sites, in the structure's order.", "The values with spin–orbit coupling rest on a further run, with no atom moved and the spins started along c. All the others leave it out.", "The polarisation is averaged over about 0.1 eV.", "r²SCAN can give a metal moments that are too large, or that the real one lacks, and can choose the wrong order."], "caution": "Some of these results are doubtful; see the notes after them.", "structure": {"cell": {"a": 4.531, "c": 9.208}, "sites": [["Sc", "1a", 0, 0, 0], ["Sc", "1b", 0, 0, 0.5], ["Sc", "4i", 0, 0.5, 0.2554], ["Mg", "1c", 0.5, 0.5, 0], ["Sn", "1d", 0.5, 0.5, 0.5]], "relaxed_in": "r²SCAN", "starting_structure": "a calculated one from the Alexandria database"}, "values": {"magnetic_order": "ferromagnetic", "kind_of_order_is_decided_in_this_method": true, "net_moment_μB_per_formula_unit": 4.29, "magnetisation_T": 0.26, "site_moments_μB": {"Sc1": 0.43, "Sc2": 0.62, "Sc3": 0.52, "Sn": -0.08}, "spin_polarisation_at_fermi_level_percent": 39, "with_spin_orbit": {"sizes_of_spin_moments_μB": {"Sc": {"from": 0.41, "to": 0.63}}, "net_spin_moment_μB_per_formula_unit": 4.27}, "without_it_on_the_same_k_points": {"sizes_of_spin_moments_μB": {"Sc": {"from": 0.41, "to": 0.63}}, "net_spin_moment_μB_per_formula_unit": 4.27}, "list_of_orders": [{"order": "parallel spins", "energy_meV_per_magnetic_atom": 0}, {"order": "spins opposed in half of the Sc2–Sc3 pairs at 3.19 Å, none of the Sc2–Sc2 pairs at 4.53 Å and all of the Sc1–Sc2 pairs at 4.60 Å (0.2 to 0.7 μB on Sc)", "energy_meV_per_magnetic_atom": 15.9}, {"order": "spins opposed in half of the Sc2–Sc3 pairs at 3.19 Å, all of the Sc2–Sc2 pairs at 4.53 Å and half of the Sc1–Sc2 pairs at 4.60 Å (0.3 μB on Sc)", "energy_meV_per_magnetic_atom": 40}]}, "ground_state": {"method": "r²SCAN", "program": "dft", "energy_above_hull_meV_per_atom": 34}, "notes_on_the_results": {"notes": ["By their coarse meshes of k-points, the list's energies can be several meV off.", "This is the lowest state found from 13 collinear starts. The list's distances and energies, per Sc, are from rougher runs with fewer k-points, on the structure relaxed from parallel spins. The list leaves out further states, from +42 up."]}}